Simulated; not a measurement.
{"material": "amorphous Si₁₈S₅₁Se₃₁", "family": "infrared chalcogenide glasses", "design": {"base": "S", "second": "Si", "second_percent": 18, "third": "Se", "third_percent": 31, "fourth": null, "fourth_percent": 0}, "nominal_atomic_percent": {"S": 51.0, "Se": 31.0, "Si": 18.0}, "method": "One cell of this glass, which learned potentials quenched from the melt and DFT then relaxed. One cell's values scatter about the glass's. The melts were cooled under a load, which was chosen to bring six trial glasses near their measured densities. So fast a quench leaves more disorder than a real glass has, and the composition may really crystallise or unmix. VASP then calculated the cells in r²SCAN+rVV10 at one k-point, without spin. A cell counts as relaxed if no force is over 0.15 eV/Å. A learned potential proposes how the ions follow a strain or a field, and directions in which it slides are pinned. That can leave one cell's modulus a fifth too high. The moduli are Voigt's averages, an upper bound. Neighbours are counted within 0.4 Å of the sum of their covalent radii but not across four-membered rings, and their means are over the atoms. The mean bond length averages each kind of bond's median. The formation energy is from the elements' crystals and molecules, whose runs had their own cutoff and k-meshes, with no correction. The electrons' responses are plain r²SCAN's. The spectrum is of independent electrons on a finer mesh, with the empty bands raised by HSE06's shift. Tauc's line is fitted where α is 100,000 to 400,000 per cm. The index is at 1550 nm, from that spectrum alone. The index leaves out the defects' absorption, below the Tauc gap or under 0.25 eV in r²SCAN. A nearly gapless cell's index can be a fifth from the others'.", "check_against_measurements": {"summary": "Against measurements on chalcogenide films and glasses, this method's mean error, and its root-mean-square error in a change, were: density 3% low and 4% (32 cases, and 1 with no value); Young's modulus 14% low and 20% (32 cases); index 7% high and 11% (18 cases); dielectric constant κ 4% high and 24% (8 cases, and 2 with no value); Tauc gap 22% low and 29% (27 cases). Over amorphous materials of all sorts, they were 1% high and 2% for 50 bond lengths, and 1% high and 13% for 53 coordination numbers. Between like materials the Tauc gap did no better than predicting no change. There were too few cases to judge dielectric constant κ. No formation energy or thermal conductivity was compared.", "properties": {"density": {"bar": "met", "least_change_taken_as_resolved": "10%"}, "Young's modulus": {"bar": "missed, with an error in a change of 20%, against a bar of 13% and 44% for predicting no change", "least_change_taken_as_resolved": "22%"}, "refractive index": {"bar": "missed, with an error in a change of 11%, against a bar of 3.5% and 22% for predicting no change", "least_change_taken_as_resolved": "13%"}, "mean bond length": {"bar": "missed, with an error in a change of 2.7% among films, against a bar of 2% and 22% for predicting no change", "least_change_taken_as_resolved": "4%"}, "mean coordination number": {"bar": "missed, with an error in a change of 13% (15% among films), against a bar of 10% and 69% for predicting no change", "least_change_taken_as_resolved": "17%"}}, "failed": {"Tauc gap, between like materials": "an error in a change of 29%, against a bar of 9% and 24% for predicting no change"}}, "atoms_in_the_cell": {"S": 51, "Se": 31, "Si": 18}, "density_g_per_cm3": 2.541, "youngs_modulus_gpa": 6.891, "mean_coordination": 2.36, "mean_bond_length_angstrom": 2.187, "formation_energy_ev_per_atom": -0.285, "static_dielectric_constant": 4.971, "refractive_index": 2.001, "bulk_modulus_gpa": 7.69, "shear_modulus_gpa": 2.551, "electronic_dielectric_constant": 4.115, "hse06_gap_between_levels_at_gamma_ev": 2.427, "failures": [], "structure_from_the_learned_potential": {"cubic_cell_side_angstrom": 14.197, "positions_angstrom": {"S": [[0.034, 0.945, 9.964], [3.132, 2.078, 11.075], [4.453, 9.865, 3.737], [3.589, 3.969, 8.104], [10.891, 12.431, 2.229], [8.908, 11.711, 13.879], [5.093, 10.375, 0.351], [8.416, 5.011, 11.471], [2.94, 12.465, 9.858], [6.71, 2.769, 6.494], [3.808, 10.676, 7.183], [11.662, 2.759, 8.445], [1.994, 7.111, 9.196], [11.427, 8.774, 7.85], [8.331, 1.969, 12.983], [12.355, 12.566, 13.156], [8.923, 0.109, 6.047], [9.399, 2.168, 2.559], [13.904, 9.934, 11.432], [7.546, 5.619, 4.687], [5.994, 11.905, 1.447], [0.64, 2.888, 13.007], [10.156, 1.024, 13.412], [11.462, 6.431, 10.309], [11.773, 9.633, 0.187], [8.427, 8.184, 10.749], [9.906, 11.959, 8.462], [1.907, 7.099, 4.125], [10.686, 4.283, 0.465], [0.903, 6.909, 12.647], [11.248, 8.56, 5.772], [3.113, 10.55, 9.12], [5.392, 6.757, 8.388], [0.858, 10.495, 4.934], [5.755, 11.302, 7.308], [2.952, 0.503, 0.044], [2.687, 12.67, 2.575], [0.257, 12.201, 7.926], [0.357, 4.173, 9.821], [6.268, 13.134, 10.672], [7.236, 4.715, 1.289], [12.761, 5.809, 7.029], [3.252, 8.998, 11.929], [3.965, 5.541, 11.271], [6.149, 7.054, 13.304], [7.061, 8.173, 2.386], [9.291, 7.276, 14.105], [1.832, 13.788, 5.567], [3.858, 3.63, 0.122], [3.776, 7.417, 1.285], [7.3, 11.333, 10.848]], "Se": [[11.426, 13.329, 9.229], [9.097, 5.943, 7.892], [0.373, 7.015, 2.502], [9.259, 11.837, 11.614], [6.693, 0.685, 13.571], [7.164, 9.604, 7.534], [4.745, 6.725, 6.225], [2.381, 1.232, 6.939], [5.316, 13.414, 4.591], [0.002, 10.264, 6.97], [0.482, 2.614, 6.532], [7.804, 9.243, 5.315], [8.203, 13.197, 7.823], [3.131, 2.147, 3.358], [12.914, 4.122, 3.51], [1.096, 10.343, 0.266], [9.652, 5.587, 3.801], [4.332, 12.635, 11.571], [8.816, 2.194, 6.741], [2.89, 5.128, 6.347], [13.074, 12.461, 2.595], [0.314, 4.819, 1.866], [9.945, 10.169, 5.102], [11.797, 3.887, 6.537], [12.774, 13.497, 7.315], [3.668, 6.204, 3.139], [6.2, 1.213, 1.662], [13.236, 1.839, 3.542], [13.495, 10.254, 3.448], [6.598, 3.671, 4.467], [12.835, 1.322, 1.263]], "Si": [[10.927, 11.599, 0.262], [5.121, 8.937, 1.929], [4.067, 1.84, 1.299], [3.225, 14.156, 4.017], [2.52, 7.098, 11.272], [10.745, 2.181, 0.906], [9.21, 4.24, 2.008], [3.685, 5.803, 9.179], [1.254, 9.044, 12.634], [11.225, 6.703, 8.216], [8.055, 6.915, 12.398], [9.327, 6.342, 10.105], [1.049, 2.542, 10.962], [7.42, 6.801, 0.808], [2.685, 2.298, 13.15], [13.324, 10.673, 13.345], [4.621, 11.887, 3.074], [13.771, 2.556, 8.65]]}}, "structure_relaxed_by_dft": {"cubic_cell_side_angstrom": 14.421, "positions_angstrom": {"S": [[0.296, 1.0, 9.984], [3.232, 2.427, 11.232], [4.382, 10.068, 3.657], [3.676, 4.278, 8.056], [11.184, 12.652, 2.5], [9.133, 12.164, 14.356], [5.227, 10.478, 0.305], [8.836, 5.269, 11.853], [3.174, 12.55, 9.984], [7.717, 2.698, 6.786], [4.272, 11.103, 7.27], [11.894, 2.579, 8.683], [1.892, 7.249, 9.231], [11.811, 8.82, 7.798], [8.291, 2.105, 13.135], [12.599, 12.68, 13.592], [8.748, 13.88, 6.25], [9.324, 2.117, 2.42], [13.804, 9.869, 11.81], [7.649, 5.584, 4.899], [5.965, 12.107, 1.366], [0.591, 2.932, 13.062], [10.168, 1.271, 13.465], [11.769, 6.667, 10.407], [11.842, 9.813, 0.456], [8.845, 8.472, 11.313], [10.337, 12.114, 8.877], [1.84, 7.283, 3.894], [10.74, 4.418, 0.639], [1.039, 6.924, 12.725], [11.457, 8.573, 5.757], [3.519, 10.694, 9.128], [5.245, 7.292, 8.139], [0.996, 10.535, 4.941], [6.202, 11.72, 7.558], [2.956, 0.615, 14.304], [2.625, 12.902, 2.449], [0.561, 12.197, 7.989], [0.357, 4.233, 9.812], [6.434, 13.348, 11.025], [7.24, 4.78, 1.431], [12.643, 5.671, 7.081], [3.017, 9.32, 11.907], [4.219, 6.027, 11.156], [6.346, 7.148, 13.579], [6.92, 8.163, 2.59], [9.375, 7.418, 0.272], [1.747, 14.038, 5.475], [3.77, 3.755, 0.131], [3.756, 7.616, 1.12], [7.529, 11.575, 11.294]], "Se": [[12.05, 13.32, 9.522], [9.125, 6.306, 8.281], [0.149, 7.026, 2.404], [9.435, 12.2, 12.084], [6.762, 0.713, 13.817], [7.514, 9.966, 7.862], [4.693, 6.932, 5.989], [2.301, 1.251, 6.851], [5.224, 13.57, 4.533], [0.229, 10.276, 7.005], [0.417, 2.657, 6.533], [7.934, 9.242, 5.678], [8.72, 13.53, 8.432], [3.079, 2.148, 3.29], [13.051, 4.136, 3.687], [0.999, 10.271, 0.307], [9.721, 5.396, 4.021], [4.447, 12.797, 11.762], [9.431, 1.53, 6.015], [2.882, 5.372, 6.299], [13.373, 12.65, 2.766], [0.135, 4.795, 1.932], [10.047, 10.121, 5.148], [11.58, 3.742, 6.818], [13.28, 13.516, 7.532], [3.499, 6.296, 2.897], [6.138, 1.293, 1.634], [13.215, 1.832, 3.509], [13.777, 10.406, 3.532], [6.759, 3.591, 5.015], [12.821, 1.422, 1.2]], "Si": [[11.141, 11.833, 0.508], [5.112, 9.068, 1.916], [4.011, 1.913, 1.208], [3.157, 14.368, 3.916], [2.545, 7.335, 11.265], [10.736, 2.289, 0.845], [9.203, 4.239, 2.102], [3.717, 6.155, 9.082], [1.112, 9.079, 12.811], [11.34, 6.816, 8.329], [8.345, 7.101, 12.845], [9.634, 6.658, 10.471], [1.12, 2.682, 11.019], [7.443, 6.871, 0.971], [2.659, 2.454, 13.283], [13.402, 10.702, 13.725], [4.543, 12.085, 2.958], [14.025, 2.555, 8.704]]}}, "run_times": ["melt and quench on a learned NEP in LAMMPS, and an anneal on PET-MAD-S 1.6, 6 runs (100 atoms): 1,027 to 1,632 s each on 4 vCPUs (AMD EPYC).", "r²SCAN+rVV10 relaxation in VASP, 6 runs (100 atoms): 416 to 5,177 s each on 16 vCPUs (AMD EPYC).", "r²SCAN response to a field in VASP, 3 runs (100 atoms): 1,419 to 1,933 s each on 16 vCPUs (AMD EPYC).", "r²SCAN+rVV10 force constants in VASP, 3 runs (100 atoms): 726 to 886 s each on 16 vCPUs (AMD EPYC).", "r²SCAN+rVV10 elastic constants in VASP, 5 runs (100 atoms): 997 to 2,588 s each on 16 vCPUs (AMD EPYC).", "HSE06 levels in VASP, 3 runs (100 atoms): 143 to 538 s each on 16 vCPUs (AMD EPYC, Intel Xeon).", "r²SCAN optical spectrum in VASP, 3 runs (100 atoms): 448 to 1,352 s each on 16 vCPUs (AMD EPYC, Intel Xeon)."]}